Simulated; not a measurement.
{"formula": "CsH2PO4", "space_group": "P2_1", "property": "orbital make-up of the electronic states", "method": {"name": "r²SCAN, with Löwdin's projections of the states", "program": "our DFT code", "known_error": "In our tests on 61 crystals, our DFT code and VASP agreed within 0.05 eV on a centre and 1 point on a share nine times in ten, but another choice of orbitals often changes a share by 10 to 60% of itself, and typically moves a centre by 0.1 eV, or by 0.3 for an early metal's d and 0.7 for a metal's p."}, "notes": ["Our DFT code projects the states on free atoms' orbitals, made orthogonal by Löwdin's method, and our own script averages over energy, so counts and shares are approximate.", "A shell's centre is the mean energy of the middle 80% of its filled states, over all its element's atoms, and its marks are the means around their 10% and 90% points. Its count includes its share of the bonds, so a formally empty shell has one too.", "What a shell has below the lowest energy that is counted, as in the 2s bands of N, O and F, is left out, so its count can be short.", "Energies are from the valence-band top, and states are counted down to −12 eV, or −17 for Cs 5p. A shell may have gaps between its marks, so its centre is a mean and needn't be a level. Weight in a distant band can pull a mark far out, and the centre too.", "The shares of the highest filled and the lowest empty state are means over any states that are degenerate with them. Those within 0.3 eV can differ, since a flatter band nearby can outweigh that state.", "The empty d shell of Cs isn't projected on, so the other atoms' shares take in part of that weight.", "These states are calculated without spin–orbit coupling, which would split Cs 5p.", "The remaining notes are on the crystal's structure and ground state.", "The gap in r²SCAN is typically 20 to 30% too narrow, by our tests."], "caution": "Some of these results are doubtful; see the notes after them.", "structure": {"cell": {"a": 4.917, "b": 6.312, "c": 7.988, "beta": 108.83}, "sites": [["Cs", "2a", 0.0235, 0, 0.2648], ["H", "2a", 0.1771, 0.4931, 0.3542], ["H", "2a", 0.5146, 0.2337, -0.0284], ["P", "2a", 0.4719, 0.9871, 0.7622], ["O", "2a", 0.1515, 0.9944, 0.6761], ["O", "2a", 0.3923, 0.4956, 0.392], ["O", "2a", 0.4135, 0.2964, 0.1211], ["O", "2a", 0.413, 0.6988, 0.1323]], "relaxed_in": "r²SCAN", "starting_structure": "a measured one, of the deuterated compound, from the Crystallography Open Database"}, "values": {"filled_shells": {"Cs 5p": {"electrons_per_atom": 6.0, "centre_eV": -5.74, "lower_mark_eV": -6.0, "upper_mark_eV": -4.7}, "H 1s": {"electrons_per_atom": 0.4, "centre_eV": -7.72, "lower_mark_eV": -9.3, "upper_mark_eV": -4.2}, "P 3p": {"electrons_per_atom": 1.1, "centre_eV": -5.02, "lower_mark_eV": -8.0, "upper_mark_eV": -2.3}, "O 2p": {"electrons_per_atom": 5.1, "centre_eV": -2.68, "lower_mark_eV": -7.2, "upper_mark_eV": -0.4}}, "shares_within_0.3_eV_of_the_valence_band_top_percent": {"O 2p": 98, "the rest": 2}, "shares_within_0.3_eV_of_the_conduction_band_bottom_percent": {"H 1s": 4, "O 2p": 3, "the rest": 93}, "shares_of_the_highest_filled_state_percent": {"O 2p": 99, "the rest": 1}, "shares_of_the_lowest_empty_state_percent": {"H 1s": 4, "O 2p": 1, "the rest": 95}}, "ground_state": {"method": "r²SCAN", "program": "our DFT code", "energy_above_hull_meV_per_atom": 0, "magnetic_order": "none"}, "notes_on_the_results": {"notes": ["The highest energy at which Cs 5p holds most of the states is −5.49 eV, with no empty range between that and the next filled states.", "The rest of the states lies in shells that aren't named, such as most elements' outer s, or in no orbital, as between the atoms. At the conduction-band bottom it is so large that the named shells are a poor description. Most metals' empty p shells aren't projected on, so their neighbours' counts and shares take in part of that weight."]}, "run_times": {"this_property": ["Our DFT code, r²SCAN single point with density of states (16 atoms, 96 k-points, 864-point k-mesh for the density of states): 38 s on 16 vCPUs (AMD EPYC)."]}}